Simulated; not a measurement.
{"material": "amorphous Ca₂Nb₂O₇ on 4H-SiC", "family": "amorphous insulators on GaN and silicon carbide", "design": {"channel": "4H-SiC", "host": "Nb", "guest": "Ca", "share": 0.5, "nitrogen": 0}, "what": "one cell of amorphous Ca₂Nb₂O₇", "formula": "Ca18Nb18O63", "method": "Quenched from the melt with the learned potential PET-MAD, which also gave the vibrations, and relaxed with its cell in r²SCAN (our DFT code). The gap with vibrations is from one snapshot, so its difference from the gap at rest is noisy. A gap is at Γ. It passes over one filled level for every 20 anions, and up to as many empty ones that are spread over fewer than ten atoms. The number of empty levels that are passed over is 1 in r²SCAN, 1 in HSE06, and in dielectric-dependent PBE0 1 at rest and 3 in the snapshot. So those four gaps may not all end on the same level. With 1 empty level passed over in each, and the same filled ones, the gaps would be 4.05, 5.13, 6.16 and 6.05 eV. Our DFT code is version 0.2.0, and VASP is version 6.6.1, in our patched build r10. PET-MAD gives forces in two ways, as the gradient of its energy and by a quicker direct prediction, which needn't agree with it. This cell was quenched with the gradient, and the glasses in the method's own check against measurements with the direct forces. The optical permittivity is from r²SCAN in VASP.", "check_against_measurements": {"summary": "Barriers for holes were compared with 18 photoemission values from three groups, mostly of simple oxides on GaN. A change of insulator within one group's values was 0.63 eV off, against 1.03 eV for predicting no change, but among the metal oxides alone it was hardly better than predicting no change. Barriers for electrons failed the same check (1.6 eV off, no better than no change), and oxynitrides, the interface's own dipole and the other properties are unchecked.", "properties": {"barrier for holes": {"bar": "missed, with an error in a change of 0.63 eV, where 0.5 was allowed and predicting no change gives 1.03", "least_change_taken_as_resolved": "0.65 eV"}}, "failed": {"barrier for electrons": "an error in a change of 1.63 eV, against a bar of 0.50 and 1.60 for predicting no change"}}, "known_limit": "Against 12 measured cases on GaN and SiC, ten of this method's conduction edges were within about 0.8 eV, as often high as low. MgO's was about 3 eV too low, and that of an oxide of Al and Ti 1.5 eV too high. So a change in the barrier for electrons between insulators was no better than predicting none.", "caveats": ["By our own rule, a cell is partly crystallised if its cations' strongest Bragg peak is over half a perfect crystal's. Glassy ones have 0.15 to 0.4 of it, and some lie between.", "The hybrid's gaps of these glasses can miss those of real films by about 2 eV either way. Silica's is 9.9 eV against a measured 8.9 (Afanas'ev and Stesmans, 2000), and MgO's barriers on GaN are 2.3 eV for holes and 0.1 for electrons, against a measured 1.2 and 2.8 (Supardan and colleagues, 2019)."], "quench_ps": 14.1, "partly_crystallised": false, "density_g_cm3": 3.874, "optical_permittivity_zz": 3.595, "gap_ev": {"r2scan": 4.049, "hse06": 5.129, "dielectric_dependent_pbe0": 6.161, "dielectric_dependent_pbe0_with_vibrations": 6.185}, "cations": {"Ca": {"anions_around": 6.278, "median_bond_angstrom": 2.39}, "Nb": {"anions_around": 5.389, "median_bond_angstrom": 1.925}}, "largest_force_left_ev_angstrom": 0.033, "structure_from_learned_potential": {"lattice_angstrom": [[11.442, 0.0, 0.0], [0.0, 11.442, 0.0], [0.0, 0.0, 11.442]], "sites_fractional": [["O", 0.2252, 0.4984, 0.2554], ["Ca", 0.0847, 0.854, 0.412], ["Ca", 0.4471, 0.993, 0.0875], ["Ca", 0.2564, 0.1306, 0.2613], ["O", 0.2711, 0.7822, 0.4139], ["O", 0.9774, 0.6906, 0.4061], ["O", 0.2836, 0.5501, 0.919], ["Ca", 0.5629, 0.199, 0.2961], ["Ca", 0.1786, 0.8287, 0.7821], ["Nb", 0.2969, 0.4317, 0.814], ["O", 0.9961, 0.2494, 0.919], ["O", 0.9487, 0.3207, 0.2858], ["Ca", 0.2947, 0.3327, 0.5188], ["Nb", 0.225, 0.5167, 0.088], ["O", 0.4457, 0.1069, 0.8809], ["O", 0.108, 0.9108, 0.6135], ["O", 0.8297, 0.8524, 0.5096], ["O", 0.4323, 0.5623, 0.1379], ["Nb", 0.2018, 0.0411, 0.6136], ["O", 0.1914, 0.212, 0.6332], ["Nb", 0.7992, 0.3798, 0.2489], ["Ca", 0.6498, 0.8035, 0.9324], ["O", 0.3407, 0.7341, 0.7165], ["O", 0.1026, 0.0759, 0.7891], ["O", 0.2595, 0.9231, 0.2142], ["Nb", 0.7414, 0.5631, 0.7913], ["O", 0.4471, 0.0332, 0.2862], ["Nb", 0.8352, 0.0315, 0.5314], ["O", 0.9839, 0.0176, 0.4301], ["Ca", 0.578, 0.411, 0.037], ["O", 0.3223, 0.9899, 0.6962], ["O", 0.8677, 0.1885, 0.4704], ["Nb", 0.3726, 0.9092, 0.3848], ["O", 0.9503, 0.2619, 0.691], ["O", 0.4646, 0.2524, 0.6299], ["O", 0.5, 0.2177, 0.0865], ["O", 0.7782, 0.9065, 0.247], ["Ca", 0.9139, 0.4266, 0.9616], ["O", 0.8634, 0.5262, 0.2497], ["O", 0.6424, 0.4358, 0.6358], ["O", 0.8455, 0.0323, 0.6869], ["O", 0.1368, 0.235, 0.4024], ["Nb", 0.0027, 0.1695, 0.3533], ["O", 0.4716, 0.9132, 0.5075], ["O", 0.7258, 0.6709, 0.3941], ["O", 0.7921, 0.6505, 0.9124], ["Ca", 0.5963, 0.5226, 0.4588], ["O", 0.5735, 0.874, 0.7534], ["O", 0.7631, 0.6566, 0.6477], ["Ca", 0.3078, 0.6302, 0.5354], ["O", 0.6421, 0.9776, 0.0505], ["O", 0.2559, 0.0234, 0.4502], ["Nb", 0.5008, 0.7374, 0.7026], ["O", 0.9142, 0.5163, 0.5325], ["O", 0.8953, 0.4901, 0.7625], ["O", 0.517, 0.6793, 0.5537], ["O", 0.4624, 0.8038, 0.0245], ["O", 0.2441, 0.2784, 0.8705], ["O", 0.3201, 0.3753, 0.0918], ["Ca", 0.8428, 0.7187, 0.2169], ["O", 0.1379, 0.8909, 0.9759], ["O", 0.2371, 0.6867, 0.1031], ["O", 0.6835, 0.4239, 0.8624], ["O", 0.3722, 0.277, 0.3307], ["O", 0.7157, 0.371, 0.3913], ["Nb", 0.1632, 0.8289, 0.1228], ["Nb", 0.5638, 0.3279, 0.7312], ["Nb", 0.0844, 0.2376, 0.7733], ["Nb", 0.0374, 0.5231, 0.6526], ["O", 0.2771, 0.1177, 0.0596], ["Ca", 0.8328, 0.1458, 0.8409], ["Nb", 0.3793, 0.2136, 0.9748], ["O", 0.027, 0.8068, 0.2012], ["Ca", 0.6439, 0.8639, 0.4058], ["O", 0.3545, 0.4702, 0.671], ["Ca", 0.8123, 0.3438, 0.5715], ["O", 0.6648, 0.2056, 0.7467], ["Ca", 0.0758, 0.0861, 0.0103], ["O", 0.4535, 0.3619, 0.8684], ["O", 0.0732, 0.6698, 0.69], ["Ca", 0.5206, 0.0493, 0.674], ["O", 0.5761, 0.6391, 0.8121], ["O", 0.075, 0.4888, 0.0554], ["O", 0.4038, 0.497, 0.4124], ["O", 0.6558, 0.693, 0.1201], ["O", 0.5551, 0.4034, 0.2398], ["O", 0.4855, 0.7963, 0.2883], ["Nb", 0.7687, 0.0274, 0.1377], ["O", 0.6777, 0.0398, 0.4965], ["O", 0.8771, 0.0419, 0.017], ["O", 0.7457, 0.1662, 0.2211], ["Nb", 0.5004, 0.7107, 0.1484], ["Nb", 0.3957, 0.4242, 0.2663], ["Ca", 0.0422, 0.4982, 0.3549], ["O", 0.1278, 0.4237, 0.7622], ["O", 0.1485, 0.492, 0.5311], ["O", 0.0548, 0.1051, 0.2135], ["O", 0.7653, 0.3746, 0.0888], ["Nb", 0.8436, 0.6879, 0.5018]]}, "structure_after_r2scan": {"lattice_angstrom": [[11.504, -0.293, 0.092], [-0.293, 11.688, -0.28], [0.092, -0.28, 10.859]], "sites_fractional": [["O", 0.2364, 0.5143, 0.2793], ["Ca", 0.0824, 0.8633, 0.4133], ["Ca", 0.4394, 0.9956, 0.0541], ["Ca", 0.2535, 0.1242, 0.2654], ["O", 0.2677, 0.7887, 0.4152], ["O", 0.0143, 0.6769, 0.4213], ["O", 0.2775, 0.5643, 0.9275], ["Ca", 0.5515, 0.1999, 0.2934], ["Ca", 0.1969, 0.7983, 0.7753], ["Nb", 0.2977, 0.4393, 0.8217], ["O", 0.9845, 0.2499, 0.9122], ["O", 0.9433, 0.3086, 0.2872], ["Ca", 0.2948, 0.327, 0.5184], ["Nb", 0.2271, 0.5254, 0.1053], ["O", 0.4593, 0.1294, 0.8864], ["O", 0.1155, 0.8907, 0.6247], ["O", 0.8713, 0.852, 0.5089], ["O", 0.4228, 0.5497, 0.1279], ["Nb", 0.1936, 0.0328, 0.6373], ["O", 0.1902, 0.2055, 0.6303], ["Nb", 0.7959, 0.3452, 0.2338], ["Ca", 0.6479, 0.8122, 0.9328], ["O", 0.3564, 0.7237, 0.687], ["O", 0.0935, 0.0845, 0.7857], ["O", 0.2196, 0.926, 0.2302], ["Nb", 0.7568, 0.5822, 0.8033], ["O", 0.434, 0.0322, 0.2709], ["Nb", 0.8469, 0.0226, 0.5557], ["O", 0.0171, 0.0398, 0.4776], ["Ca", 0.5849, 0.4343, 0.0416], ["O", 0.3167, 0.9918, 0.7199], ["O", 0.855, 0.1669, 0.4685], ["Nb", 0.3688, 0.9149, 0.3886], ["O", 0.9778, 0.3081, 0.6579], ["O", 0.4656, 0.255, 0.6261], ["O", 0.4822, 0.2624, 0.1], ["O", 0.7698, 0.886, 0.2312], ["Ca", 0.9247, 0.4282, 0.9786], ["O", 0.8453, 0.4964, 0.2076], ["O", 0.6423, 0.4435, 0.6235], ["O", 0.8492, 0.0599, 0.717], ["O", 0.1415, 0.243, 0.3903], ["Nb", 0.004, 0.1658, 0.3662], ["O", 0.4724, 0.9167, 0.5123], ["O", 0.7602, 0.6642, 0.3809], ["O", 0.7969, 0.672, 0.9401], ["Ca", 0.613, 0.523, 0.4396], ["O", 0.5709, 0.8866, 0.7578], ["O", 0.797, 0.6698, 0.66], ["Ca", 0.2774, 0.6213, 0.513], ["O", 0.6363, 0.9891, 0.0433], ["O", 0.2636, 0.0268, 0.4635], ["Nb", 0.5157, 0.7476, 0.6842], ["O", 0.9075, 0.5067, 0.5283], ["O", 0.8965, 0.4987, 0.7856], ["O", 0.5677, 0.7013, 0.5302], ["O", 0.4528, 0.8075, 0.0059], ["O", 0.244, 0.2789, 0.8639], ["O", 0.2874, 0.3758, 0.0922], ["Ca", 0.8231, 0.6944, 0.1727], ["O", 0.1439, 0.8772, 0.9701], ["O", 0.2631, 0.6984, 0.1281], ["O", 0.674, 0.4517, 0.8628], ["O", 0.3744, 0.2793, 0.3277], ["O", 0.7067, 0.3437, 0.3796], ["Nb", 0.1548, 0.8162, 0.1228], ["Nb", 0.5647, 0.343, 0.7274], ["Nb", 0.0828, 0.2493, 0.7655], ["Nb", 0.0333, 0.4981, 0.6478], ["O", 0.2734, 0.1184, 0.0539], ["Ca", 0.7965, 0.1679, 0.8876], ["Nb", 0.3704, 0.2281, 0.9771], ["O", 0.0127, 0.7777, 0.1867], ["Ca", 0.646, 0.8413, 0.4061], ["O", 0.3491, 0.4726, 0.671], ["Ca", 0.8012, 0.3291, 0.5678], ["O", 0.6739, 0.2348, 0.7384], ["Ca", 0.0698, 0.0701, 0.9958], ["O", 0.4503, 0.3763, 0.8741], ["O", 0.0913, 0.6417, 0.6864], ["Ca", 0.5157, 0.0534, 0.6785], ["O", 0.5925, 0.6586, 0.7965], ["O", 0.07, 0.5118, 0.0927], ["O", 0.4105, 0.4971, 0.4216], ["O", 0.6226, 0.6859, 0.1104], ["O", 0.562, 0.4337, 0.25], ["O", 0.4741, 0.8003, 0.2807], ["Nb", 0.7654, 0.0166, 0.1413], ["O", 0.6919, 0.0045, 0.5208], ["O", 0.8732, 0.0339, 0.0156], ["O", 0.7385, 0.1541, 0.2294], ["Nb", 0.4684, 0.7117, 0.1337], ["Nb", 0.4006, 0.4255, 0.2659], ["Ca", 0.0371, 0.4902, 0.3374], ["O", 0.1287, 0.4252, 0.7814], ["O", 0.1419, 0.465, 0.5221], ["O", 0.0329, 0.086, 0.2205], ["O", 0.7616, 0.3192, 0.0615], ["Nb", 0.8711, 0.6873, 0.501]]}, "run_times": ["r²SCAN and HSE06 on the channel's crystal in our DFT code (8 atoms): 8 s on 16 vCPUs (Intel Xeon).", "melt and quench of the insulator on the channel with PET-MAD, 10 runs (279 atoms): 787 to 3,043 s each on 16 vCPUs (AMD EPYC, Intel Xeon).", "r²SCAN relaxation of the stack in our DFT code, 10 runs (375 atoms): 302 to 831 s each on 16 vCPUs (Intel Xeon).", "melt, quench and vibrations of the glass with PET-MAD, on its energy's gradient, 6 runs (99 atoms): 2,931 to 3,126 s each on 4 vCPUs (AMD EPYC).", "r²SCAN relaxation of the glass in our DFT code, 6 runs (99 atoms): 154 to 1,970 s each on 16 vCPUs (AMD EPYC, Intel Xeon).", "levels of the glass in our DFT code, once with HSE06 and twice with dielectric-dependent PBE0, 6 runs (99 atoms): 512 to 617 s each on 16 vCPUs (Intel Xeon)."]}